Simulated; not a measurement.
{"formula": "Rh3In2Sn2", "space_group": "R-3m", "property": "relaxed structure and formation energy", "method": {"name": "r²SCAN", "program": "dft", "known_error": "On alloys and other crystals with few anions or none in our tests, it missed measured formation enthalpies by 0.05 eV per atom and volumes by 1.5% on average. Its competing phases and elements may have used one too. Put on one zero, their energies agreed within 0.13 meV per atom in nine of ten, but about one magnetic run in fifty ended in another state."}, "notes": ["A learned potential took the relaxation's first steps, and DFT finished it. No distortion of lower symmetry was looked for, except any that an order of spins or orbitals brings, so the crystal may be unstable against one.", "The values with spin–orbit coupling rest on a further run, with no atom moved. All the others leave it out.", "The hull is built from a list of measured and predicted phases of these elements, in the same method. Most of those were relaxed by a learned potential and then loosely by DFT, which in a few left the potential's cell as it was.", "In our tests the cohesive energies of 22 transition metals missed by 0.4 eV per atom on average, and a compound carries its elements' errors in proportion.", "The states at the Fermi level are averaged over about 0.1 eV.", "A label such as Rh1 counts that element's sites, in the structure's order.", "The formation energy is relative to fcc Rh, tetragonal In and grey Sn.", "Our list of phases has no other structure of this formula, so none was compared.", "r²SCAN puts grey tin, the reference for Sn, about 0.1 eV per atom too far below white tin, the metal (against the real difference in Mehl et al., arXiv:2010.07168). So a metal's formation energy can be about 0.1 eV too high for each Sn atom, as our fit to measured intermetallics also finds, with a wide scatter. That changes its energy above the hull only where elemental Sn is a competing phase."], "values": {"formation_energy_eV_per_atom": -0.475, "energy_above_hull_meV_per_atom": 13, "cohesive_energy_eV_per_atom": 4.42, "band_gap_eV": 0.0, "states_at_fermi_level_per_eV_per_atom": 0.25, "unenhanced_sommerfeld_coefficient_mJ_per_K2_per_mol_of_atoms": 0.59, "density_g_per_cm3": 9.99, "volume_Å3_per_atom": 18.42, "magnetic_order": "none", "formation_energy_with_spin_orbit_eV_per_atom": -0.471, "band_gap_with_spin_orbit_eV": 0.0, "states_at_fermi_level_with_spin_orbit_per_eV_per_atom": 0.25, "dimensions_of_bonding": 3, "is_polar": false, "nearest_neighbours_Å": {"Rh–Sn": 2.67, "Rh–In": 2.78}, "neighbours": {"Rh1": "6 Sn at 2.80 Å, 2 In at 2.89 Å and 6 Rh at 3.09 Å", "Rh2": "4 Sn (3 at 2.67 and 1 at 2.73 Å), 4 In (1 at 2.78 and 3 at 2.87 Å) and 3 Rh at 3.09 Å", "In": "5 Rh (1 at 2.78, 3 at 2.87 and 1 at 2.89 Å), 3 In at 3.03 Å and 3 Sn at 3.18 Å", "Sn": "7 Rh (3 at 2.67, 1 at 2.73 and 3 at 2.80 Å) and 3 In at 3.18 Å"}, "shortest_distances_of_other_pairs_Å": {"Sn–Sn": 3.35}, "lowest_mixture_of_other_formulas": [{"formula": "Rh5In6", "space_group": "P-3m1", "share_of_atoms": 0.374, "formation_energy_eV_per_atom": -0.512, "structure_is_from": "our own calculations"}, {"formula": "RhSn", "space_group": "Pnma", "share_of_atoms": 0.354, "formation_energy_eV_per_atom": -0.488, "structure_is_by_analogy": true}, {"formula": "Rh3In3Sn4", "space_group": "Im-3m", "share_of_atoms": 0.272, "formation_energy_eV_per_atom": -0.452, "structure_is_from": "our own calculations"}], "energy_above_that_mixture_meV_per_atom": 13}, "structure": {"cell": {"a": 4.5, "c": 22.052}, "sites": [["Rh", "3a", 0, 0, 0], ["Rh", "6c", 0, 0, 0.2572], ["In", "6c", 0, 0, 0.1312], ["Sn", "6c", 0, 0, 0.3812]], "relaxed_in": "r²SCAN", "before_relaxation": {"source": "a calculated one from the Alexandria database", "space_group": "R-3m", "cell": {"a": 4.548, "c": 22.278}, "sites": [["Rh", "3a", 0, 0, 0], ["Rh", "6c", 0, 0, 0.2569], ["In", "6c", 0, 0, 0.1312], ["Sn", "6c", 0, 0, 0.3811]]}}, "notes_on_the_results": {"notes": ["The RhSn in the mixture lies 27 meV per atom below a measured form, which is in space group P2_13 (COD 1538742).", "The relaxed crystal is itself among the listed phases, one from Alexandria.", "No lower state came from starting with parallel spins."]}, "run_times": {"relaxation_and_ground_state": ["The learned potential PET-MAD, first guess at the structure, which DFT may not use (7 atoms): 16 s on 4 vCPUs (AMD EPYC).", "r²SCAN single point, 5 runs (7 atoms): from 8 s (256 k-points, light settings) to 16 s (864 k-points) on 4 vCPUs (AMD EPYC), summing to 59 s.", "r²SCAN relaxation (7 atoms, 320 k-points, 4 steps): 16 s on 4 vCPUs (AMD EPYC).", "r²SCAN single point with band energies (7 atoms, 392 k-points, bands at 180 k-points): 22 s on 4 vCPUs (AMD EPYC).", "r²SCAN single point with density of states (7 atoms, 196 k-points, 1,568-point k-mesh for the density of states): 16 s on 4 vCPUs (AMD EPYC).", "r²SCAN+SOC single point with density of states (7 atoms, 196 k-points, 1,568-point k-mesh for the density of states): 21 s on 16 vCPUs (AMD EPYC).", "Together these used 14 vCPU-minutes."]}}